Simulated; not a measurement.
{"formula": "Bi2AmO4I", "space_group": "P4/mmm", "property": "magnetic ground state among collinear orders", "method": {"name": "r²SCAN", "program": "dft", "known_error": "On compounds of Ce, Yb and the actinides in our tests, it told rightly whether a magnet has a net moment or is an antiferromagnet in 29 of 41, and gave moments to 30 of 43 that have no magnetic order."}, "notes": ["The moments are spins alone, and a site's is that within a sphere whose radius is about 0.4 of its atom's shortest bond.", "The values with spin–orbit coupling rest on a further run, with no atom moved and the spins started along c. All the others leave it out.", "Nearly all the compounds of Am from which the hull is built are copies of like elements' compounds, so a missing competing phase is likelier than usual.", "A partly filled 5f shell has several states in r²SCAN, and a calculation can end in one that is up to 0.1 eV per atom above the lowest, with another gap and another ranking of the magnetic orders. In our tests against measurement, r²SCAN bound trivalent americium too weakly, by about 0.8 eV for each Am atom, and tetravalent by 0.4. So it can make americium divalent where it really isn't.", "The moments on americium are the spins alone, without the orbital moment. In trivalent americium, the usual kind, the orbital moment cancels the spin, so americium may really have no moment.", "r²SCAN puts the filled 5f levels of americium too high and the empty ones too low, so the real gap may be much wider than r²SCAN's, as it was by 1.5 to 2 eV in our tests of three dioxides.", "With spin–orbit coupling a gap in r²SCAN is usually too narrow, so it needn't be nearer the real one than the gap without."], "caution": "Some of these results are doubtful; see the notes after them.", "values": {"magnetic_order": "antiferromagnetic", "kind_of_order_is_decided_in_this_method": true, "net_moment_μB_per_formula_unit": 0.0, "site_moments_μB": {"Am": [5.54, -5.54]}, "with_spin_orbit": {"sizes_of_spin_moments_μB": {"Am": 5.33}}, "without_it_on_the_same_k_points": {"sizes_of_spin_moments_μB": {"Am": 5.54}}, "list_of_orders": [{"order": "the ground state's order (spins opposed in all of the Am–Am pairs at 3.96 Å and all at 9.73 Å)", "energy_meV_per_magnetic_atom": -10.3}, {"order": "spins opposed in all of the Am–Am pairs at 3.96 Å and none at 9.73 Å", "energy_meV_per_magnetic_atom": -10.2}, {"order": "spins opposed in half of the Am–Am pairs at 3.96 Å and all at 9.73 Å", "energy_meV_per_magnetic_atom": -6.3}, {"order": "spins opposed in half of the Am–Am pairs at 3.96 Å and none at 9.73 Å", "energy_meV_per_magnetic_atom": -6.3}, {"order": "parallel spins", "energy_meV_per_magnetic_atom": 0}]}, "structure": {"cell": {"a": 3.963, "c": 9.734}, "sites": [["Bi", "2g", 0, 0, 0.2584], ["Am", "1c", 0.5, 0.5, 0], ["O", "4i", 0, 0.5, 0.1489], ["I", "1d", 0.5, 0.5, 0.5]], "relaxed_in": "r²SCAN", "starting_structure": "a guess, made by putting other elements into another crystal's structure, with its cell estimated from like compounds, by learned potentials and a fit to DFT's volumes"}, "ground_state": {"method": "r²SCAN", "program": "dft", "energy_above_hull_meV_per_atom": 0}, "notes_on_the_results": {"notes": ["By their coarse meshes of k-points, the list's energies can be several meV off.", "Spins are opposed in all of the Am–Am pairs at 3.96 Å and in none at 5.60 Å. The spins form alternating (111) layers, 2.7 Å apart.", "This is the lowest state found from six collinear starts. The list's distances and energies, per Am, are from rougher runs with fewer k-points, on the structure relaxed from parallel spins. With the two compared states relaxed and with the full k-points, this state lies 10.6 meV per Am below parallel spins. The list leaves out further states, from +0.1 up."]}}